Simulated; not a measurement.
{"material": "amorphous B₃₈C₃₁N₂₀H₁₁ at 3.148 g/cm³", "family": "covalent amorphous films", "design": {"base": "B", "second": "N", "second_percent": 20, "third": "H", "third_percent": 11, "fourth": "C", "fourth_percent": 31, "packing": 102}, "nominal_atomic_percent": {"B": 38.0, "C": 31.0, "H": 11.0, "N": 20.0}, "method": "One cell of this glass, which learned potentials quenched from the melt and DFT then relaxed. One cell's values scatter about the glass's. Springs hindered gas molecules from forming while it was hot, and where there is Si they also hinder any O from bonding to C or H. The density is an input. So fast a quench leaves far more dangling bonds than a real film has, and the composition may really crystallise or unmix. VASP then calculated the cells in r²SCAN+rVV10 at one k-point, without spin. A cell counts as relaxed if no force is over 0.15 eV/Å. A learned potential proposes how the ions follow a strain or a field, and directions in which it slides are pinned. That can leave one cell's modulus a fifth too high. The moduli are Voigt's averages, an upper bound. Neighbours are counted within 0.4 Å of the sum of their covalent radii but not across four-membered rings, and their means are over the atoms other than hydrogen. The mean bond length averages each kind of bond's median, and leaves out bonds to hydrogen. The formation energy is from the elements' crystals and molecules, whose runs had their own cutoff and k-meshes, with no correction. The electrons' responses are plain r²SCAN's. The spectrum is of independent electrons on a finer mesh, with the empty bands raised by HSE06's shift. The index is at 633 nm, from ε∞ in a finite field, with that spectrum's dispersion. A defect's absorption can pull a cell's index below √ε∞.", "check_against_measurements": {"summary": "Against measurements on deposited films, at their measured densities, this method's mean error, and its root-mean-square error in a change, were: Young's modulus 15% high and 31% (9 cases, and 4 with no value); index 31% high and 76% (10 cases, and 7 with no value); dielectric constant κ 4% low and 23% (13 cases, and 1 with no value). Over amorphous materials of all sorts, they were 1% high and 2% for 50 bond lengths, and 1% high and 13% for 53 coordination numbers. The index did no better than predicting no change. No formation energy or thermal conductivity was compared.", "properties": {"Young's modulus": {"bar": "missed, with an error in a change of 31%, against a bar of 22% and 143% for predicting no change", "least_change_taken_as_resolved": "37%"}, "dielectric constant κ": {"bar": "missed, with an error in a change of 23%, against a bar of 15% and 40% for predicting no change", "least_change_taken_as_resolved": "27%"}, "mean bond length": {"bar": "missed, with an error in a change of 2.7% among films, against a bar of 2% and 22% for predicting no change", "least_change_taken_as_resolved": "4%"}, "mean coordination number": {"bar": "missed, with an error in a change of 13% (15% among films), against a bar of 10% and 69% for predicting no change", "least_change_taken_as_resolved": "17%"}}, "failed": {"refractive index": "an error in a change of 76%, against a bar of 3.5% and 18% for predicting no change"}}, "atoms_in_the_cell": {"B": 42, "C": 34, "H": 12, "N": 22}, "density_g_per_cm3": 3.148, "youngs_modulus_gpa": 562.543, "mean_coordination": 4.102, "mean_bond_length_angstrom": 1.552, "formation_energy_ev_per_atom": 0.026, "pressure_gpa": 38.887, "static_dielectric_constant": 10.752, "refractive_index": 2.674, "bulk_modulus_gpa": 378.71, "shear_modulus_gpa": 224.581, "electronic_dielectric_constant": 6.82, "hse06_gap_between_levels_at_gamma_ev": 1.384, "failures": [], "structure_from_the_learned_potential": {"cubic_cell_side_angstrom": 8.545, "positions_angstrom": {"B": [[7.069, 1.484, 8.191], [6.574, 2.79, 5.973], [5.616, 8.264, 8.358], [0.529, 3.12, 0.591], [5.501, 6.108, 0.47], [2.157, 4.473, 1.964], [4.593, 8.234, 5.192], [4.048, 6.018, 4.481], [4.146, 6.611, 7.027], [5.094, 3.187, 2.029], [0.144, 7.94, 2.807], [6.922, 2.75, 1.607], [0.446, 3.847, 3.464], [4.961, 3.649, 3.627], [5.959, 6.597, 6.363], [7.292, 0.669, 4.977], [3.209, 8.093, 0.349], [0.608, 2.144, 5.212], [3.09, 5.717, 0.271], [1.971, 2.282, 7.247], [2.446, 0.299, 2.438], [2.476, 8.033, 3.889], [0.351, 5.376, 1.905], [7.095, 2.781, 4.018], [3.916, 3.334, 0.823], [1.334, 4.849, 5.518], [4.918, 1.774, 4.447], [7.521, 4.953, 5.538], [7.151, 6.207, 0.886], [5.988, 0.622, 2.887], [3.906, 0.394, 6.657], [1.866, 6.186, 3.391], [4.294, 7.115, 2.318], [5.765, 0.472, 6.238], [4.969, 2.118, 7.787], [1.998, 0.034, 6.091], [1.622, 6.556, 0.613], [0.19, 1.434, 2.785], [7.649, 3.894, 8.005], [2.481, 2.489, 3.527], [0.216, 7.107, 4.962], [7.93, 7.902, 7.021]], "C": [[2.696, 4.078, 3.438], [5.821, 4.492, 7.755], [2.928, 2.046, 0.914], [6.846, 4.075, 6.695], [3.708, 4.048, 5.703], [6.801, 4.938, 2.958], [0.583, 5.763, 8.245], [1.759, 7.328, 7.05], [0.232, 5.857, 5.788], [2.794, 6.049, 7.206], [3.588, 2.566, 5.812], [5.982, 7.707, 2.373], [3.138, 0.327, 5.096], [6.525, 4.825, 0.539], [1.589, 1.985, 0.216], [7.621, 5.992, 2.341], [5.735, 0.494, 4.555], [5.61, 1.662, 1.763], [5.614, 1.212, 0.367], [8.147, 0.366, 8.215], [6.211, 7.409, 0.924], [7.289, 7.256, 3.002], [0.589, 4.309, 7.958], [3.874, 4.5, 4.251], [7.247, 1.771, 2.783], [7.596, 4.239, 4.03], [0.398, 6.629, 7.037], [1.786, 7.97, 8.469], [3.361, 1.774, 4.673], [0.915, 0.574, 0.383], [2.574, 4.796, 6.436], [6.388, 4.118, 1.796], [0.899, 0.372, 1.933], [1.474, 3.796, 6.823]], "H": [[4.011, 3.882, 7.441], [5.935, 5.447, 3.408], [7.102, 7.037, 4.043], [6.666, 6.072, 5.504], [7.661, 8.242, 0.384], [3.5, 1.219, 0.517], [0.424, 1.077, 6.87], [3.929, 1.618, 2.483], [4.404, 5.036, 1.759], [2.176, 3.961, 0.012], [4.687, 4.349, 6.05], [8.046, 6.092, 8.532]], "N": [[1.554, 4.745, 4.036], [6.387, 7.881, 7.0], [1.249, 1.316, 6.294], [4.277, 5.944, 1.3], [5.358, 5.843, 7.526], [4.676, 6.805, 5.536], [1.063, 7.366, 3.849], [6.107, 1.766, 6.877], [0.672, 3.935, 1.918], [2.836, 4.343, 0.671], [4.744, 3.564, 8.051], [3.266, 6.77, 3.596], [1.655, 5.964, 1.989], [8.128, 8.222, 5.506], [2.93, 1.722, 2.32], [4.187, 7.949, 7.793], [5.741, 2.939, 4.583], [0.988, 2.358, 3.799], [3.51, 8.121, 1.689], [3.632, 1.84, 7.007], [7.71, 2.076, 5.224], [7.613, 2.681, 0.311]]}}, "structure_relaxed_by_dft": {"cubic_cell_side_angstrom": 8.545, "positions_angstrom": {"B": [[7.052, 1.471, 8.213], [6.575, 2.77, 5.997], [5.621, 8.26, 8.379], [0.542, 3.147, 0.557], [5.495, 6.088, 0.496], [2.187, 4.317, 1.97], [4.572, 8.223, 5.206], [4.03, 6.01, 4.519], [4.085, 6.617, 7.092], [5.097, 3.194, 2.066], [0.146, 7.911, 2.758], [6.963, 2.769, 1.605], [0.444, 3.877, 3.479], [4.951, 3.662, 3.646], [5.907, 6.601, 6.394], [7.28, 0.665, 4.972], [3.226, 8.139, 0.346], [0.59, 2.089, 5.178], [3.058, 5.705, 0.651], [1.886, 2.327, 7.215], [2.451, 0.291, 2.432], [2.481, 8.033, 3.911], [0.429, 5.371, 1.834], [7.078, 2.778, 4.027], [3.962, 3.294, 0.831], [1.328, 4.855, 5.503], [4.94, 1.754, 4.426], [7.521, 4.934, 5.536], [7.167, 6.191, 0.874], [6.008, 0.576, 2.919], [3.893, 0.392, 6.658], [1.913, 6.201, 3.318], [4.358, 7.13, 2.378], [5.758, 0.463, 6.243], [5.012, 2.106, 7.841], [2.007, 0.027, 6.057], [1.472, 6.635, 0.523], [0.21, 1.473, 2.746], [7.599, 3.924, 8.006], [2.499, 2.488, 3.52], [0.214, 7.089, 4.912], [7.92, 7.944, 6.951]], "C": [[2.712, 4.087, 3.438], [5.802, 4.49, 7.755], [2.945, 2.03, 0.886], [6.8, 4.085, 6.675], [3.691, 4.079, 5.737], [6.834, 4.951, 2.956], [0.464, 5.818, 8.232], [1.743, 7.345, 7.033], [0.202, 5.865, 5.765], [2.699, 6.09, 7.278], [3.551, 2.586, 5.847], [5.99, 7.677, 2.396], [3.153, 0.347, 5.071], [6.543, 4.804, 0.53], [1.599, 2.002, 0.197], [7.703, 5.978, 2.309], [5.732, 0.47, 4.56], [5.641, 1.63, 1.831], [5.626, 1.187, 0.418], [8.157, 0.394, 8.173], [6.211, 7.38, 0.925], [7.317, 7.244, 2.993], [0.547, 4.34, 7.971], [3.878, 4.511, 4.28], [7.271, 1.792, 2.78], [7.598, 4.233, 4.035], [0.369, 6.684, 6.994], [1.792, 8.007, 8.444], [3.366, 1.797, 4.686], [0.92, 0.608, 0.356], [2.54, 4.846, 6.478], [6.394, 4.108, 1.815], [0.915, 0.377, 1.905], [1.412, 3.825, 6.799]], "H": [[4.008, 3.841, 7.464], [5.994, 5.522, 3.385], [7.158, 6.975, 4.034], [6.605, 6.072, 5.549], [7.721, 8.192, 0.301], [3.487, 1.186, 0.472], [0.439, 1.017, 6.86], [3.938, 1.605, 2.471], [4.495, 5.008, 1.888], [2.189, 4.013, 8.532], [4.684, 4.323, 6.092], [7.907, 6.154, 8.345]], "N": [[1.559, 4.787, 4.015], [6.376, 7.883, 6.977], [1.252, 1.323, 6.272], [4.32, 5.906, 1.418], [5.3, 5.834, 7.561], [4.593, 6.798, 5.595], [1.069, 7.345, 3.795], [6.094, 1.746, 6.885], [0.711, 3.932, 1.923], [2.867, 4.284, 0.697], [4.755, 3.544, 8.064], [3.294, 6.767, 3.603], [1.76, 6.023, 1.848], [8.151, 8.235, 5.431], [2.94, 1.706, 2.305], [4.173, 7.976, 7.789], [5.714, 2.913, 4.6], [1.0, 2.331, 3.788], [3.517, 8.094, 1.689], [3.665, 1.84, 6.983], [7.701, 2.063, 5.231], [7.622, 2.685, 0.296]]}}, "run_times": ["melt and quenches on learned NEPs in LAMMPS, and an anneal on PET-MAD-S 1.6, 6 runs (107 to 110 atoms): 6,387 to 8,239 s each on 4 vCPUs (AMD EPYC).", "r²SCAN+rVV10 relaxation in VASP, 6 runs (107 to 110 atoms): 524 to 1,245 s each on 16 vCPUs (AMD EPYC, Intel Xeon).", "r²SCAN response to a field in VASP, 4 runs (107 to 110 atoms): 236 to 665 s each on 16 vCPUs (AMD EPYC, Intel Xeon).", "r²SCAN+rVV10 force constants in VASP, 3 runs (110 atoms): 375 to 465 s each on 16 vCPUs (AMD EPYC).", "r²SCAN+rVV10 elastic constants in VASP, 5 runs (107 to 110 atoms): 703 to 1,272 s each on 16 vCPUs (AMD EPYC).", "HSE06 levels in VASP, 4 runs (107 to 110 atoms): 36 to 75 s each on 16 vCPUs (AMD EPYC, Intel Xeon).", "r²SCAN optical spectrum in VASP, 4 runs (107 to 110 atoms): 146 to 237 s each on 16 vCPUs (AMD EPYC, Intel Xeon).", "r²SCAN+rVV10 force constants in VASP, with no result: 232 s on 16 vCPUs (Intel Xeon).", "r²SCAN+rVV10 elastic constants in VASP, with no result: 383 s on 16 vCPUs (AMD EPYC)."]}